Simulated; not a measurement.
{"formula": "Rb2MgNiF6", "space_group": "P4/mmm", "property": "relaxed structure and formation energy", "method": {"name": "r²SCAN+U (U = 2.4 eV on Ni)", "program": "dft", "known_error": "On oxides and halides with a U in our tests, it missed measured formation enthalpies by 0.03 eV per atom and volumes by 1% on average. Its competing phases and elements may have used any of our builds. Put on one zero, their energies agreed within 0.13 meV per atom in nine of ten, but about one magnetic run in fifty ended in another state."}, "notes": ["A learned potential took the relaxation's first steps, and DFT finished it. No distortion of lower symmetry was looked for, except any that an order of spins or orbitals brings, so the crystal may be unstable against one.", "The hull is built from a list of measured and predicted phases of these elements, in the same method. Most of those were relaxed by a learned potential and then loosely by DFT, which in a few left the potential's cell as it was.", "The energies of the metals with a U, and of O₂, F₂ and Cl₂, each have a shift that is fitted to measured formation enthalpies.", "In our tests on fluorides of Cr and Co, the method favoured the metal's higher valence by about 0.2 eV per metal atom, which bears on the energy above the hull.", "A label such as F1 counts that element's sites, in the structure's order.", "The formation energy is relative to bcc Rb, hcp Mg, Ni's fitted energy and F₂'s fitted energy.", "Our list of phases has no other structure of this formula, so none was compared.", "Its gap is called direct or indirect in the zone of the magnetic cell, which is twice as large as the crystal's primitive cell and folds its bands.", "In our tests on five chlorides and bromides, the gap in r²SCAN with a U was up to 1.5 eV too narrow. We have tested no fluoride, whose gap may be several eV too narrow.", "r²SCAN+U can choose the wrong magnetic order, or give one to a crystal that really has none."], "values": {"formation_energy_eV_per_atom": -3.1, "energy_above_hull_meV_per_atom": 1, "band_gap_eV": 5.37, "gap_is_direct": true, "least_direct_gap_eV": 5.37, "density_g_per_cm3": 4.54, "volume_Å3_per_atom": 13.46, "magnetic_order": "antiferromagnetic", "kind_of_order_is_decided_in_this_method": true, "net_moment_μB_per_formula_unit": 0.0, "dimensions_of_bonding": 3, "is_polar": false, "nearest_neighbours_Å": {"Mg–F": 2.02, "Ni–F": 2.04, "Rb–F": 2.87}, "neighbours": {"Rb": "12 F (4 at 2.87 and 8 at 2.88 Å) [RbF₁₂ cuboctahedron]", "Mg": "6 F (4 at 2.02 and 2 at 2.04 Å) [MgF₆ octahedron]", "Ni": "6 F at 2.04 Å [NiF₆ octahedron]", "F1": "2 Mg at 2.04 Å (180° apart) and 4 Rb at 2.87 Å", "F2": "2 Ni at 2.04 Å (180° apart) and 4 Rb at 2.87 Å", "F3": "1 Mg at 2.02 Å, 1 Ni at 2.04 Å and 4 Rb at 2.88 Å"}, "shortest_distances_of_other_pairs_Å": {"Rb–Mg": 3.52, "Rb–Ni": 3.52}, "lowest_mixture_of_other_formulas": [{"formula": "RbMgF3", "space_group": "Pm-3m", "share_of_atoms": 0.5, "formation_energy_eV_per_atom": -3.554, "structure_is_from": "the Materials Project"}, {"formula": "RbNiF3", "space_group": "Pm-3m", "share_of_atoms": 0.5, "formation_energy_eV_per_atom": -2.649, "structure_is_by_analogy": true}], "energy_above_that_mixture_meV_per_atom": 1}, "structure": {"cell": {"a": 5.749, "c": 4.072}, "sites": [["Rb", "2e", 0, 0.5, 0.5], ["Mg", "1a", 0, 0, 0], ["Ni", "1c", 0.5, 0.5, 0], ["F", "1b", 0, 0, 0.5], ["F", "1d", 0.5, 0.5, 0.5], ["F", "4j", 0.2486, 0.2486, 0]], "relaxed_in": "r²SCAN+U (U = 2.4 eV on Ni)", "before_relaxation": {"source": "a calculated one, made by putting other elements into a structure from the Materials Project or the Crystallography Open Database and relaxing it with the learned potential PET-OMat", "space_group": "P4/mmm", "cell": {"a": 5.839, "c": 4.129}, "sites": [["Rb", "2e", 0, 0.5, 0.5], ["Mg", "1a", 0, 0, 0], ["Ni", "1c", 0.5, 0.5, 0], ["F", "1b", 0, 0, 0.5], ["F", "1d", 0.5, 0.5, 0.5], ["F", "4j", 0.2491, 0.2491, 0]]}}, "notes_on_the_results": {"notes": ["Through its 6 F, Mg shares corners with 2 Mg (Mg–F–Mg 180°) and 4 Ni. Through its 6 F, Ni shares corners with 4 Mg and 2 Ni (Ni–F–Ni 180°). That count leaves out Rb.", "The RbNiF₃ in the mixture lies 2 meV per atom below a measured form, which is in space group P6_3/mmc (COD 1526766).", "Occupations of the d shells' natural orbitals, out of 1 for each spin, with U = 2.4 eV on Ni: Ni, majority 1.00 × 5 and minority 1.00 × 3, 0.10, 0.09."]}, "run_times": {"relaxation_and_ground_state": ["r²SCAN+U single point, 13 runs: from 5 s (10 atoms, 48 k-points, spin-polarised, light settings) to 15 s (10 atoms, 384 k-points, spin-polarised) on 4 vCPUs, summing to 2.1 min.", "r²SCAN+U single point (20 atoms, 192 k-points, spin-polarised): 9 s on 16 vCPUs (AMD EPYC).", "r²SCAN+U relaxation (10 atoms, 72 k-points, spin-polarised, 5 steps): 14 s on 4 vCPUs (Intel Xeon).", "r²SCAN+U single point with band energies, 2 runs (20 atoms, 192 k-points, spin-polarised): 8 s (bands at 15 k-points) and 14 s (bands at 37 k-points) on 16 vCPUs.", "Together these used 18 vCPU-minutes."]}}